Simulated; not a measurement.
{"formula": "Pd2Au3Sn2", "space_group": "C2/m", "property": "orbital make-up of the electronic states", "method": {"name": "r²SCAN, with Löwdin's projections of the states", "program": "our DFT code", "known_error": "In our tests on 61 crystals, our DFT code and VASP agreed within 0.05 eV on a centre and 1 point on a share nine times in ten, but another choice of orbitals often changes a share by 10 to 60% of itself, and typically moves a centre by 0.1 eV, or by 0.3 for an early metal's d and 0.7 for a metal's p."}, "notes": ["Our DFT code projects the states on free atoms' orbitals, made orthogonal by Löwdin's method, and our own script averages over energy, so counts and shares are approximate.", "A shell's centre is the mean energy of the middle 80% of its filled states, over all its element's atoms, and its marks are the means around their 10% and 90% points. Its count includes its share of the bonds, so a formally empty shell has one too.", "Energies are from the Fermi level, and states are counted down to −12 eV, or −17 for Sn 5s and Sn 5p. A shell may have gaps between its marks, so its centre is a mean and needn't be a level. Weight in a distant band can pull a mark far out, and the centre too.", "Densities of states are of both spins, and are converged to about 5%, except beside narrow peaks and in dips. Those at the Fermi level are averaged over about 0.1 eV, so beside a steep edge they take in its tail.", "The rest of the states lies in shells that aren't named, such as most elements' outer s, or in no orbital, as between the atoms. Most metals' empty p shells aren't projected on, so their neighbours' counts and shares take in part of that weight.", "These states are calculated without spin–orbit coupling, which would split Au 5d and Sn 5p."], "structure": {"cell": {"a": 9.712, "b": 4.084, "c": 6.512, "beta": 98.51}, "sites": [["Pd", "4i", 0.4014, 0, 0.2499], ["Au", "2a", 0, 0, 0], ["Au", "4i", 0.1262, 0, 0.4342], ["Sn", "4i", 0.2982, 0, 0.8238]], "relaxed_in": "r²SCAN", "starting_structure": "a calculated one from the Alexandria database"}, "values": {"filled_shells": {"Pd 4d": {"electrons_per_atom": 9.4, "centre_eV": -2.88, "lower_mark_eV": -5.1, "upper_mark_eV": -1.6}, "Au 5d": {"electrons_per_atom": 9.7, "centre_eV": -4.81, "lower_mark_eV": -6.2, "upper_mark_eV": -2.8}, "Sn 5s": {"electrons_per_atom": 1.5, "centre_eV": -7.6, "lower_mark_eV": -10.3, "upper_mark_eV": -1.2}, "Sn 5p": {"electrons_per_atom": 2.7, "centre_eV": -4.21, "lower_mark_eV": -7.4, "upper_mark_eV": -0.7}}, "states_at_the_fermi_level_per_eV_per_atom": 0.31, "mean_states_per_eV_per_atom_in_ranges_from_the_fermi_level": {"−1.5 to 0 eV": 0.43, "−0.3 to 0 eV": 0.34, "0 to 0.3 eV": 0.26, "0 to 1.5 eV": 0.33}, "shares_at_the_fermi_level_percent": {"Sn 5p": 33, "Pd 4d": 20, "Au 5d": 12, "Sn 5s": 12, "the rest": 22}, "states_at_the_fermi_level_per_eV_per_atom_of_its_element": {"Pd 4d": 0.21, "Au 5d": 0.088, "Sn 5s": 0.13, "Sn 5p": 0.36}}, "ground_state": {"method": "r²SCAN", "program": "our DFT code", "energy_above_hull_meV_per_atom": 103, "magnetic_order": "none"}, "notes_on_the_results": {"notes": ["Within 1.5 eV of the Fermi level the density of states, per eV and atom and averaged over about 0.1 eV, is highest (0.55) at the lower end of that range. Within 1.5 eV of the Fermi level it is lowest (0.23) at +0.25 eV."]}, "run_times": {"this_property": ["Our DFT code, r²SCAN single point with density of states (7 atoms, 600 k-points, 3,240-point k-mesh for the density of states): 60 s on 16 vCPUs (Intel Xeon)."]}}